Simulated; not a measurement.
{"formula": "CaTiPt2Al", "space_group": "I-4m2", "property": "plasma frequency and Fermi velocity", "method": {"name": "r²SCAN", "program": "The DFT code and BoltzTraP2 26.3.1", "known_error": "In our tests on 28 metals, its plasma frequencies missed the measured ones by 13% in the median and were mostly too high, most of all in the magnets Fe and FeSn, at 1.7 and 2.6 times the measured."}, "notes": ["BoltzTraP2 interpolated the bands from 187 irreducible k-points. The sums over the Fermi surface are at 300 K, without spin–orbit coupling. The plasma frequency is Drude's, unscreened. All electrons are taken to have one mean free path λ, which isn't calculated. Correlations that make electrons heavier are left out."], "values": {"plasma_frequency_eV": 3.35, "rms_fermi_velocity_1e5_m_per_s": 3.17, "resistivity_times_mean_free_path_1e-16_ohm_m2": 14.8, "lowest_plasma_frequency_eV": 2.67, "highest_plasma_frequency_eV": 3.64, "resistivity_times_mean_free_path_along_best_axis_1e-16_ohm_m2": 12.4, "resistivity_times_mean_free_path_along_worst_axis_1e-16_ohm_m2": 23.9}, "structure": {"cell": {"a": 4.12, "c": 11.347}, "sites": [["Ca", "2a", 0, 0, 0], ["Ti", "2c", 0, 0.5, 0.25], ["Pt", "4e", 0, 0, 0.3825], ["Al", "2d", 0, 0.5, 0.75]], "relaxed_in": "r²SCAN", "starting_structure": "a calculated one from the Alexandria database"}, "ground_state": {"method": "r²SCAN", "program": "dft", "energy_above_hull_meV_per_atom": 29, "magnetic_order": "none"}, "notes_on_the_results": {"notes": ["The plasma frequency is 3.64 eV in the ab plane and 2.67 along c, with a root mean square of 3.35. On their own k-mesh, these sums have 0.83 states per eV and atom at the Fermi level.", "The resistivity times λ is 12.4 × 10⁻¹⁶ Ω m² in the ab plane and 23.9 along c, with a harmonic mean of 14.8."]}, "run_times": {"this_property": ["r²SCAN single point with band energies, 3 runs (5 atoms, 512 k-points): from 14 s (bands at 87 k-points) to 22 s (bands at 320 k-points) on 4 vCPUs (AMD EPYC), summing to 55 s.", "BoltzTraP2, band interpolation and Boltzmann transport, 2 runs (5 atoms, 3 bands): 3 s (187 irreducible k-points) and 4 s (87 irreducible k-points) on 4 vCPUs (Intel Xeon).", "Together these used 4.1 vCPU-minutes."]}}